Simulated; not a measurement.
{"formula": "LaMg2Pd2", "space_group": "I4/mmm", "property": "orbital make-up of the electronic states", "method": {"name": "r²SCAN, with Löwdin's projections of the states", "program": "our DFT code", "known_error": "In our tests on 61 crystals, our DFT code and VASP agreed within 0.05 eV on a centre and 1 point on a share nine times in ten, but another choice of orbitals often changes a share by 10 to 60% of itself, and typically moves a centre by 0.1 eV, or by 0.3 for an early metal's d and 0.7 for a metal's p."}, "notes": ["Our DFT code projects the states on free atoms' orbitals, made orthogonal by Löwdin's method, and our own script averages over energy, so counts and shares are approximate.", "A shell's centre is the mean energy of the middle 80% of its filled states, over all its element's atoms, and its marks are the means around their 10% and 90% points. Its count includes its share of the bonds, so a formally empty shell has one too.", "Energies are from the Fermi level, and states are counted down to −12 eV, or −17 for La 5d. A shell may have gaps between its marks, so its centre is a mean and needn't be a level. Weight in a distant band can pull a mark far out, and the centre too.", "Densities of states are of both spins, and are converged to about 5%, except beside narrow peaks and in dips. Those at the Fermi level are averaged over about 0.1 eV, so beside a steep edge they take in its tail.", "The d shell of La is wide enough to take in part of the neighbours' states, so its weight in the filled states and at the Fermi level can be too high.", "The f shell of La is empty in the free atom, so its count is mixed in from other states, and its weight in the filled states and at the Fermi level depends much on the projection."], "caution": "Some of these results are doubtful; see the notes after them.", "values": {"filled_shells": {"La 5d": {"electrons_per_atom": 2.1, "centre_eV": -2.24, "lower_mark_eV": -4.3, "upper_mark_eV": -0.3}, "La 4f": {"electrons_per_atom": 0.2, "centre_eV": -2.07, "lower_mark_eV": -3.8, "upper_mark_eV": -0.2}, "Pd 4d": {"electrons_per_atom": 9.5, "centre_eV": -3.26, "lower_mark_eV": -4.0, "upper_mark_eV": -2.4}}, "states_at_the_fermi_level_per_eV_per_atom": 0.45, "mean_states_per_eV_per_atom_in_ranges_from_the_fermi_level": {"−1.5 to 0 eV": 0.38, "−0.3 to 0 eV": 0.46, "0 to 0.3 eV": 0.48, "0 to 1.5 eV": 0.72}, "shares_at_the_fermi_level_percent": {"La 5d": 37, "Pd 4d": 11, "La 4f": 4, "the rest": 48}, "states_at_the_fermi_level_per_eV_per_atom_of_its_element": {"La 5d": 0.82, "La 4f": 0.087, "Pd 4d": 0.12}}, "structure": {"cell": {"a": 4.167, "c": 12.376}, "sites": [["La", "2a", 0, 0, 0], ["Mg", "4d", 0, 0.5, 0.25], ["Pd", "4e", 0, 0, 0.3899]], "relaxed_in": "r²SCAN", "starting_structure": "a calculated one from the Alexandria database"}, "ground_state": {"method": "r²SCAN", "program": "our DFT code", "energy_above_hull_meV_per_atom": 19, "magnetic_order": "none"}, "notes_on_the_results": {"notes": ["Within 1.5 eV of the Fermi level the density of states, per eV and atom and averaged over about 0.1 eV, is highest (0.96) at +1.35 eV. Within 1.5 eV of the Fermi level it is lowest (0.21) at the lower end of that range.", "The rest of the states lies in shells that aren't named, such as most elements' outer s, or in no orbital, as between the atoms. At the Fermi level it is so large that the named shells are a poor description. Most metals' empty p shells aren't projected on, so their neighbours' counts and shares take in part of that weight."]}, "run_times": {"this_property": ["Our DFT code, r²SCAN single point with density of states (5 atoms, 9×9×9 k-mesh, 17×17×17 k-mesh for the density of states): 13 s on 16 vCPUs (AMD EPYC)."]}}